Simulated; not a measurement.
{"series": "AlN with 8 X on cation sites and 8 Ti on cation sites, in a cell of 48 formula units, as a film at +2% strain", "what_changes": "the element X", "about": "These values are gathered from the members' own records, and the series may have further members that aren't given here. A pair of members is compared in the methods that have both. The methods disagree on it if two put it in opposite orders, each by more than any stated margin, and it's otherwise too close to tell if one is within that margin. Signs are counted likewise. A percentage is null where the mean size is within the margin. Agreement between methods doesn't show that they're right.", "quantities": [{"quantity": "the wurtzite phase's gap, in eV", "methods_and_checks": ["DFT, from structures that the learned potential PET-MAD proposed. Each semilocal functional has its own relaxations, and any other method is a single point on those of r²SCAN+rVV10. A film is a bulk cell, strained from its own composition's stress-free wurtzite phase. The gap counts a defect's level. The nearest checks against measurements follow. The HSE06 gap, against AlScN, AlBN, AlYN and ZnMgO films: 12% off on 13 values (mark 10%); the changes are 39% off; 7 of 8 go the right way. This missed our marks."], "members": [{"member": "Mg", "r²SCAN+rVV10": 1.79, "r²SCAN": 1.79, "PBEsol": 1.54, "LDA": 1.5, "HSE06": 2.71}, {"member": "Ca", "r²SCAN+rVV10": 1.61, "r²SCAN": 1.62, "PBEsol": 1.37, "LDA": 1.34, "HSE06": 2.5}, {"member": "Zn", "r²SCAN+rVV10": 1.61, "r²SCAN": 1.62, "PBEsol": 1.39, "LDA": 1.34, "HSE06": 2.55}], "agreement": {"margin": 0.03, "all methods": {"on_each_member's_sign": {"agree": 3, "disagree": 0}, "on_each_pair's_order": {"agree": 2, "disagree": 0, "too_close_to_tell": 1}}, "r²SCAN against r²SCAN+rVV10": {"on_each_member's_sign": {"agree": 3, "disagree": 0}, "on_each_pair's_order": {"agree": 2, "disagree": 0, "too_close_to_tell": 1}, "mean_difference": 0.00667, "mean_absolute_difference_as_percent_of_the_mean_size": 0.4, "mean_absolute_difference_in_changes_between_members_as_percent_of_their_mean_size": 5.6}, "PBEsol against r²SCAN+rVV10": {"on_each_member's_sign": {"agree": 3, "disagree": 0}, "on_each_pair's_order": {"agree": 2, "disagree": 0, "too_close_to_tell": 1}, "mean_difference": -0.237, "mean_absolute_difference_as_percent_of_the_mean_size": 14.2, "mean_absolute_difference_in_changes_between_members_as_percent_of_their_mean_size": 16.7}, "LDA against r²SCAN+rVV10": {"on_each_member's_sign": {"agree": 3, "disagree": 0}, "on_each_pair's_order": {"agree": 2, "disagree": 0, "too_close_to_tell": 1}, "mean_difference": -0.277, "mean_absolute_difference_as_percent_of_the_mean_size": 16.6, "mean_absolute_difference_in_changes_between_members_as_percent_of_their_mean_size": 11.1}, "HSE06 against r²SCAN+rVV10": {"on_each_member's_sign": {"agree": 3, "disagree": 0}, "on_each_pair's_order": {"agree": 2, "disagree": 0, "too_close_to_tell": 1}, "mean_difference": 0.917, "mean_absolute_difference_as_percent_of_the_mean_size": 54.9, "mean_absolute_difference_in_changes_between_members_as_percent_of_their_mean_size": 27.8}}}, {"quantity": "the barrier to uniform reversal by the layered hexagonal structure, in meV per formula unit", "methods_and_checks": ["DFT, from structures that the learned potential PET-MAD proposed. Each semilocal functional has its own relaxations, and any other method is a single point on those of r²SCAN+rVV10. A film is a bulk cell, strained from its own composition's stress-free wurtzite phase. A barrier is its top over the starting state, so it leaves out the larger climb from any lower structure on the way. Barriers have no measured values. The nearest checks against measurements follow, for r²SCAN+rVV10. The steepest slope of a uniform reversal's energy against its polarisation, in stress-free cells, against alloy films' coercive fields: 4.0 times as large on 9 values (mark 50%). This missed our marks. In clamped AlScN it's 6 times. Films switch by nuclei and moving walls. That slope's relative changes, against those of coercive fields: the changes are 39% off; 12 of 14 go the right way. This met our marks."], "members": [{"member": "Mg", "r²SCAN+rVV10": 123.7, "r²SCAN": 134.0, "PBEsol": 96.4, "LDA": 86.1, "HSE06": 126.2}, {"member": "Ca", "r²SCAN+rVV10": 213.5, "r²SCAN": 224.0, "PBEsol": 173.1, "LDA": 165.3, "HSE06": 217.4}, {"member": "Zn", "r²SCAN+rVV10": 199.2, "r²SCAN": 208.4, "PBEsol": 169.2, "LDA": 166.5, "HSE06": 204.9}], "agreement": {"margin": 2.0, "all methods": {"on_each_member's_sign": {"agree": 3, "disagree": 0}, "on_each_pair's_order": {"agree": 2, "disagree": 0, "too_close_to_tell": 1}}, "r²SCAN against r²SCAN+rVV10": {"on_each_member's_sign": {"agree": 3, "disagree": 0}, "on_each_pair's_order": {"agree": 3, "disagree": 0}, "mean_difference": 10.0, "mean_absolute_difference_as_percent_of_the_mean_size": 5.6, "mean_absolute_difference_in_changes_between_members_as_percent_of_their_mean_size": 1.4}, "PBEsol against r²SCAN+rVV10": {"on_each_member's_sign": {"agree": 3, "disagree": 0}, "on_each_pair's_order": {"agree": 3, "disagree": 0}, "mean_difference": -32.6, "mean_absolute_difference_as_percent_of_the_mean_size": 18.2, "mean_absolute_difference_in_changes_between_members_as_percent_of_their_mean_size": 14.6}, "LDA against r²SCAN+rVV10": {"on_each_member's_sign": {"agree": 3, "disagree": 0}, "on_each_pair's_order": {"agree": 2, "disagree": 0, "too_close_to_tell": 1}, "mean_difference": -39.5, "mean_absolute_difference_as_percent_of_the_mean_size": 22.1, "mean_absolute_difference_in_changes_between_members_as_percent_of_their_mean_size": 17.3}, "HSE06 against r²SCAN+rVV10": {"on_each_member's_sign": {"agree": 3, "disagree": 0}, "on_each_pair's_order": {"agree": 3, "disagree": 0}, "mean_difference": 4.03, "mean_absolute_difference_as_percent_of_the_mean_size": 2.3, "mean_absolute_difference_in_changes_between_members_as_percent_of_their_mean_size": 3.6}}}, {"quantity": "the barrier on the lowest free path found, in meV per formula unit", "methods_and_checks": ["DFT, from structures that the learned potential PET-MAD proposed. Each semilocal functional has its own relaxations, and any other method is a single point on those of r²SCAN+rVV10. A film is a bulk cell, strained from its own composition's stress-free wurtzite phase. A barrier is its top over the starting state, so it leaves out the larger climb from any lower structure on the way. On a free path the rows of atoms needn't reverse in step, so its barrier depends on the cell's size. The main method is r²SCAN+rVV10. The other methods have only the saddle that is highest in the main one. Barriers have no measured values. The nearest checks against measurements follow, for r²SCAN+rVV10. The steepest slope of a uniform reversal's energy against its polarisation, in stress-free cells, against alloy films' coercive fields: 4.0 times as large on 9 values (mark 50%). This missed our marks. In clamped AlScN it's 6 times. Films switch by nuclei and moving walls. That slope's relative changes, against those of coercive fields: the changes are 39% off; 12 of 14 go the right way. This met our marks."], "members": [{"member": "Mg", "note": "Its own record lists a doubt. In r²SCAN no saddle was found near the free path's top, so it has no value there.", "r²SCAN+rVV10": 60.8, "PBEsol": 57.3, "LDA": 58.5, "HSE06": 58.4}, {"member": "Ca", "r²SCAN+rVV10": 43.5, "r²SCAN": 42.0, "PBEsol": 40.6, "LDA": 41.4, "HSE06": 40.7}, {"member": "Zn", "r²SCAN+rVV10": 72.1, "r²SCAN": 69.7, "PBEsol": 67.9, "LDA": 70.3, "HSE06": 69.6}], "agreement": {"margin": 2.0, "all methods": {"on_each_member's_sign": {"agree": 3, "disagree": 0}, "on_each_pair's_order": {"agree": 3, "disagree": 0}}, "PBEsol against r²SCAN+rVV10": {"on_each_member's_sign": {"agree": 3, "disagree": 0}, "on_each_pair's_order": {"agree": 3, "disagree": 0}, "mean_difference": -3.53, "mean_absolute_difference_as_percent_of_the_mean_size": 6.0, "mean_absolute_difference_in_changes_between_members_as_percent_of_their_mean_size": 4.5}, "LDA against r²SCAN+rVV10": {"on_each_member's_sign": {"agree": 3, "disagree": 0}, "on_each_pair's_order": {"agree": 3, "disagree": 0}, "mean_difference": -2.07, "mean_absolute_difference_as_percent_of_the_mean_size": 3.5, "mean_absolute_difference_in_changes_between_members_as_percent_of_their_mean_size": 1.7}, "HSE06 against r²SCAN+rVV10": {"on_each_member's_sign": {"agree": 3, "disagree": 0}, "on_each_pair's_order": {"agree": 3, "disagree": 0}, "mean_difference": -2.57, "mean_absolute_difference_as_percent_of_the_mean_size": 4.4, "mean_absolute_difference_in_changes_between_members_as_percent_of_their_mean_size": 1.4}, "r²SCAN against r²SCAN+rVV10": {"on_each_member's_sign": {"agree": 2, "disagree": 0}, "on_each_pair's_order": {"agree": 1, "disagree": 0}, "mean_difference": -1.95, "mean_absolute_difference_as_percent_of_the_mean_size": 3.4, "mean_absolute_difference_in_changes_between_members_as_percent_of_their_mean_size": 3.1}}}, {"quantity": "the polarisation that reverses by the layered hexagonal structure, in μC/cm²", "methods_and_checks": ["DFT, from structures that the learned potential PET-MAD proposed. Each semilocal functional has its own relaxations, and any other method is a single point on those of r²SCAN+rVV10. A film is a bulk cell, strained from its own composition's stress-free wurtzite phase. The nearest checks against measurements follow, for r²SCAN+rVV10. The polarisation, against the remanent one of AlScN, AlBN, AlYN, AlGdN, GaScN and ZnMgO films: 7% off on 15 values (mark 10%); the changes are 37% off; 6 of 6 go the right way. This met our marks."], "members": [{"member": "Mg", "r²SCAN+rVV10": 112.6, "r²SCAN": 113.2, "PBEsol": 110.6, "LDA": 111.0}, {"member": "Ca", "r²SCAN+rVV10": 108.5, "r²SCAN": 108.9, "PBEsol": 106.6, "LDA": 107.1}, {"member": "Zn", "r²SCAN+rVV10": 118.5, "r²SCAN": 118.8, "PBEsol": 117.2}], "agreement": {"margin": 0.3, "all methods": {"on_each_member's_sign": {"agree": 3, "disagree": 0}, "on_each_pair's_order": {"agree": 3, "disagree": 0}}, "r²SCAN against r²SCAN+rVV10": {"on_each_member's_sign": {"agree": 3, "disagree": 0}, "on_each_pair's_order": {"agree": 3, "disagree": 0}, "mean_difference": 0.433, "mean_absolute_difference_as_percent_of_the_mean_size": 0.4, "mean_absolute_difference_in_changes_between_members_as_percent_of_their_mean_size": 3.0}, "PBEsol against r²SCAN+rVV10": {"on_each_member's_sign": {"agree": 3, "disagree": 0}, "on_each_pair's_order": {"agree": 3, "disagree": 0}, "mean_difference": -1.73, "mean_absolute_difference_as_percent_of_the_mean_size": 1.5, "mean_absolute_difference_in_changes_between_members_as_percent_of_their_mean_size": 7.0}, "LDA against r²SCAN+rVV10": {"on_each_member's_sign": {"agree": 2, "disagree": 0}, "on_each_pair's_order": {"agree": 1, "disagree": 0}, "mean_difference": -1.5, "mean_absolute_difference_as_percent_of_the_mean_size": 1.4, "mean_absolute_difference_in_changes_between_members_as_percent_of_their_mean_size": 4.9}}}]}